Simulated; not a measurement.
{"formula": "Y(CN2)F", "space_group": "P2_1/m", "property": "point defect", "of": {"defect": "S on F's site"}, "method": {"name": "r²SCAN supercell at one k-point, searched from several starting structures in PBEsol, relaxed in VASP, given its energies by single points in our DFT code, corrected for its size, and set against HSE06's band edges", "program": "VASP 6.6.1 for the supercells' structures, with our DFT code for their energies, our DFT code for the band edges and the permittivity, and pydefect 0.10.1 for the correction", "known_error": "Twenty-four acceptors' levels were 0.26 eV from measured ones on average, and mostly too deep, and localised holes were up to 0.8 eV too deep; formation energies were 0.5 eV off for Schottky and Frenkel pairs, nearly all in halides, and a like calculation of neutral oxygen vacancies was 0.8 eV off. All those tests but the oxygen vacancies' had VASP's energies for the supercells, and not our DFT code's. The cells weren't relaxed again in our DFT code, which would usually change the energies only slightly. A capture's relaxation and emission peak are more sensitive to that."}, "notes": ["Charges from +3 to −1 were calculated, in a supercell of 80 atoms whose images lie 10.5 Å apart. There, at one mean-value k-point, away from Γ, VASP relaxed 16 defect structures with PBEsol, and then, with r²SCAN, the best at each charge that the defect held. A relaxation stops, often at its first step in the second functional, once it is predicted to gain under 4 meV more in the first or 8 meV in the second, and that gain is counted. One that runs out of steps may have up to 50 meV left. The size correction (after Kumagai and Oba) uses a static permittivity of 8.2 to 13.9 by axis.", "The remaining notes are on the crystal's structure and ground state.", "The gap in r²SCAN is typically 20 to 30% too narrow, by our tests."], "caution": "Some of these results are doubtful; see the notes after them.", "values": {"host_band_gap_eV": 4.56, "stable_charges": [1, 0, -1], "further_charges_may_be_stable": true, "transition_levels": [{"charges": "+1/0", "above_valence_band_eV": 1.54, "below_conduction_band_eV": 3.01}, {"charges": "0/-1", "above_valence_band_eV": 1.73, "below_conduction_band_eV": 2.83, "kind": "hole localised at the defect"}], "formation_energy_with_fermi_level_at_valence_band_top_eV": {"+3": null, "+1": null, "0": 2.66, "-1": 4.39}, "formation_energy_with_fermi_level_in_mid_gap_eV": 2.11, "growth_for_these_energies": {"chemical_potentials_from_elements_at_0_K_eV": {"S": -1.9, "F": -4.88}, "in_equilibrium_with": ["the phases into which the crystal would decompose, in its place", "elemental C", "solid YF₃ from the Materials Project", "solid Y₂(CN₂)₃ (structure by analogy)", "solid YN from the Materials Project", "solid Y₄N₂S₃ from the Materials Project"]}, "unpaired_electrons": {"+1": null, "0": 1, "-1": 0}, "capture_of_a_carrier": {"charge_before": 0, "captures": "electron", "zero_phonon_line_eV": 2.83, "relaxation_energy_eV": 1.21, "mean_phonon_energy_meV": 72, "huang_rhys_factor": 16.7, "classical_barrier_to_nonradiative_capture_eV": 0.54, "emission_peak_if_radiative_eV": 1.62, "emission_width_at_300_K_eV": 0.74}}, "structure": {"cell": {"a": 5.421, "b": 3.504, "c": 6.452, "beta": 97.38}, "sites": [["Y", "2e", 0.1443, 0.25, 0.2687], ["C", "2e", 0.3517, 0.25, 0.8318], ["N", "2e", 0.1381, 0.25, 0.8803], ["N", "2e", 0.5595, 0.25, 0.7831], ["F", "2e", 0.8346, 0.25, 0.4867]], "relaxed_in": "r²SCAN", "starting_structure": "a calculated one from the Alexandria database"}, "ground_state": {"method": "r²SCAN", "program": "our DFT code", "energy_above_hull_meV_per_atom": 12, "magnetic_order": "none"}, "notes_on_the_results": {"notes": ["Aligned by the mean electrostatic potential, HSE06's valence-band top lies 0.49 eV below r²SCAN's, and its conduction-band bottom 0.32 eV above r²SCAN's, whose gap is 3.75 eV with the supercell's settings. Unless it is said below, a deep level stays put while those edges move, so its depth changes by that edge's shift.", "The formation energies and levels are from single points in our DFT code with r²SCAN, at the same k-point, on the structures that VASP relaxed: the perfect cell's and the defect's at charges of +3, +2, +1, 0 and −1, and also as the trapped hole distorts it. The elements' energies are our DFT code's too, as the chemical potentials are. The structures, the spins, the orbitals that decide which states count and the relaxation that follows a capture are VASP's. So are r²SCAN's own gap and band edges above, and the energy by which the perfect crystal traps a carrier, which therefore compares only roughly with the energies here.", "At the level (0/−1) the hole is localised on a single S (one with 4 Y neighbours). Its energy is taken from the orbital that it empties, in the distorted cell with that orbital filled, since r²SCAN would spread it out, and moves with the valence-band top from r²SCAN to HSE06.", "At a charge of −1, it has 4 Y at 2.62 to 2.88 Å, 5 N at 2.75 to 3.12 Å, 2 C at 2.76 Å and 2 F at 2.97 Å, where F had 3 Y at 2.32 to 2.35 Å, 2 F at 2.50 Å, 5 N at 2.57 to 3.12 Å and 2 C at 2.79 Å, and lies 0.7 Å off the site. At a charge of +1, it has 1 N at 1.77 Å, where F had 3 Y at 2.32 to 2.35 Å, 2 F at 2.50 Å, 1 N at 2.57 Å and 2 C at 2.79 Å (of which 3 Y are now 2.69 to 3.61 Å away, 2 C are now 3.00 Å away and 2 F are now 3.29 Å away), and lies 1.3 Å off the site. At a charge of 0 the defect has the localised hole. 45% of its orbital is on one S, with 23% in all on two N and 7% on one Y nearby. The S's 4 bonds to Y, of 2.62 to 2.88 Å, change by between −0.03 and +0.35 Å. The S moves 0.29 Å relative to those neighbours.", "At a charge of +3 it or the atoms near it can rearrange, but the best such structure that was found didn't come out stable: it has 2 N at 1.74 Å and 2 C at 2.58 to 2.77 Å, where F had 3 Y at 2.32 to 2.35 Å, 2 F at 2.50 Å, 1 N at 2.57 Å and 2 C at 2.79 Å (of which 3 Y are now 2.96 to 3.89 Å away and 2 F are now 3.35 to 3.49 Å away), and lies 1.5 Å off the site, and one N atom has moved 0.9 Å towards the defect's site.", "By these energies the crystal can't form from F₂ and N₂ at 1000 K and 1 bar (−1.09 eV for F and −1.03 eV for N), so, of the growths that its competing phases allow, the one that needs the least of those gases is taken, whether or not it is the best. These energies put the crystal 12 meV per atom above its competing phases of other formulas, which is within the functional's error, so it is taken as level with them, which narrows the chemical potentials' range or fixes them.", "At a charge of 0 the defect can capture an electron from the conduction-band bottom, which frees 2.83 eV. The atoms then move, by 2.9 amu^½ Å in mass-weighted distance, and give 1.21 eV to phonons, so the emission peaks at 1.62 eV. Of that relaxation, 0.34 eV is the correction for the cell's size, mostly for the ions' polarisation beyond it. The motion and its forces are only those within the cell. By the forces that set off that motion, the phonons' mean energy is 72 meV, and so the Huang–Rhys factor is 17. That makes the band 0.70 eV wide at half its height in the cold, and 0.74 eV at 300 K. The two states' parabolas cross 0.54 eV up, which is the classical barrier to capture without light. Any error in HSE06's gap passes into these energies. Stiff modes rule the phonons' mean energy, so the Huang–Rhys factor is a lower bound. In our tests in GaN, this method's emission peaks were 0.15 to 0.9 eV too low.", "A state at a charge of +2 isn't counted, since this method can't put a further, loosely held hole on the same footing as the trapped first one.", "By this method a hole also traps itself in the perfect crystal, by 0.30 eV, so no more than the rest of its depth binds it to the defect.", "With the Fermi level less than 0.16 eV below the conduction-band bottom its energy is below zero, so it would form until it had pushed the Fermi level back.", "The size correction reaches 2.0 eV, so the energy at a charge of +3 is less sure. The charge 0 is stable by only 0.09 eV, which is within this method's error, so it may not be stable at all. Only the nearest neighbours are listed, so longer bonds may be left out. HSE06 often makes so wide a gap too narrow, by a few tenths of an eV or, in the widest, by over 2 eV, so levels may lie further from one edge or both than is given, and one just inside the true gap may be missed. The edges' error also passes into the formation energies of charged states, and of those with a shallow or localised carrier.", "With two or more holes, this defect may have a lower structure than the search found, since the atoms around it can then bond or move in more ways than were tried. So the values that this is likeliest to change aren't given, and the others are for the structures that were found."]}, "run_times": {"this_property": ["Our DFT code, r²SCAN single point (10 atoms, 80 k-points): 6 s on 4 vCPUs (Intel Xeon).", "Our DFT code, HSE06 single point with band energies (10 atoms, 48 k-points, bands at 1 k-point): 19 s on 16 vCPUs (AMD EPYC).", "Our DFT code, r²SCAN single point with band energies (10 atoms, 160 k-points, bands at 4 k-points): 9 s on 4 vCPUs (Intel Xeon).", "Our DFT code, r²SCAN DFPT Γ-point phonons, permittivity and Born charges with their ground state (10 atoms, 80 k-points, further k-points of its own for the field's response): 14 s on 16 vCPUs (AMD EPYC).", "pydefect, finite-size charge corrections, 25 runs: 2 to 6 s each on 4 vCPUs, summing to 71 s.", "Our DFT code, r²SCAN single point, 7 runs (80 atoms, 1 k-point): from 18 s (charged cell) to 44 s (spin-polarised, charged cell) on 4 vCPUs (Intel Xeon), summing to 3.1 min.", "Our DFT code, r²SCAN single point with band energies (10 atoms, 160 k-points, bands at 18 k-points): 7 s on 4 vCPUs (Intel Xeon).", "Its runs, timed or not, include those on the perfect crystal, and any on an element, but not those behind its hull of competing phases."]}}